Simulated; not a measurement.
{"formula": "TaSeS", "space_group": "R3m", "property": "optical response and colour of a metal", "method": {"name": "r²SCAN+rVV10", "program": "dft", "known_error": "In our tests on 21 metals, its reflectance near 633 nm missed the measured one by 4 percentage points in the median, but by 19 to 28 in copper, TiN and AuAl₂, and in an earlier test by 38 in VN."}, "notes": ["The spectrum is that of independent particles, without local fields or spin–orbit coupling. The free electrons' damping isn't calculated, but taken as 0.1 eV. The transitions between bands are smeared by 0.1 eV, and their lifetimes, which would smooth peaks and dips, are left out.", "A reflectance is a flat surface's at normal incidence, and the colour is that of its mirror reflection in daylight. They and ε are means over polarisations. The film is free-standing and has that mean ε, and the sunlight is AM1.5G. The sphere is far smaller than the wavelength, and a value for a range is a mean over photon energy. The dip is the lowest clear local minimum from 390 to 750 nm, and its place is only rough.", "These are the figures of the magnetic order that is given, and can change much with that order. The plasma energy and colour can be far off if the moments are false. Local fields would change ε most for light polarised perpendicular to its layers.", "The lowest plasmon is taken as the first energy at which ε₁ rises through zero with an ε₂ under 2, or under 5 if that zero is sharp. The strongest peak of energy loss can lie far higher.", "The remaining notes are on the crystal's structure and ground state.", "The magnetic orders were compared without spin–orbit coupling, which is strong on Ta, and can change which is lowest."], "caution": "The crystal's structure or ground state is in some doubt; see the notes after the results.", "structure": {"cell": {"a": 3.39, "c": 18.886}, "sites": [["Ta", "3a", 0, 0, 0], ["Se", "3a", 0, 0, 0.424], ["S", "3a", 0, 0, 0.2538]], "relaxed_in": "r²SCAN+rVV10", "starting_structure": "a calculated one from the Alexandria database"}, "values": {"unscreened_plasma_energy_of_free_electrons_eV": 2.19, "least_unscreened_plasma_energy_over_polarisations_eV": 0.46, "polarisation_of_plasmon_and_onset": "across c", "lowest_plasmon_eV": 0.77, "interband_onset_eV": 1.32, "width_of_clear_window_above_plasmon_eV": 0.55, "reflectance_percent": {"450 nm": 31, "550 nm": 28, "633 nm": 28, "650 nm": 28}, "permittivity_at_633_nm": {"ε1": 9.6, "ε2": 3.9}, "dip_in_reflectance": {"wavelength_nm": 670, "reflectance_percent": 27}, "interband_ε2": {"0.5 eV": 0.0, "0.75 eV": 0.55, "1 eV": 2.2, "1.25 eV": 1.1, "1.5 eV": 4.6, "2 eV": 3.9, "3 eV": 6.2, "5 eV": 9.6}, "colour_CIELAB": {"L*": 60, "a*": 2, "b*": -3, "C*": 4}, "sunlight_absorbed_by_an_opaque_piece_percent": 70, "daylight_through_a_10_nm_film_percent": 57, "width_of_hyperbolic_range_eV": 0.41, "absorption_of_a_small_sphere_in_water_um2_per_um3": {"400 to 700 nm": 5.6, "700 to 1350 nm": 2.6}, "mean_interband_ε2_from_800_to_2500_nm": 1.7}, "ground_state": {"method": "r²SCAN+rVV10", "program": "dft", "energy_above_hull_meV_per_atom": 4, "magnetic_order": "ferromagnetic", "kind_of_order_is_decided_in_this_method": false}, "notes_on_the_results": {"notes": ["The free electrons' plasma energy is 2.19 eV (2.7 across c and 0.5 along c). The plasmon is given for light polarised across c, where the crystal conducts best. With the transitions between bands, the lowest plasmon lies at 0.77 eV, where that polarisation's ε₁ rises through zero and ε₂, with the free electrons' part, is 1.6. By axis, the lowest plasmons are: 0.77 eV across c and none under 8 eV (a zero at 7.16 eV is too damped) along c.", "Up to 8 eV, the mean ε₂ of the transitions between bands has local peaks of 2.5 at 1.0 eV, 5.6 at 1.6 eV, 15 at 4.6 eV and 13 at 5.9 eV. For light polarised across c, the ε₂ of the transitions between bands first reaches 1 at 1.32 eV. It stays under 1 from the plasmon up to 1.32 eV, which is a clear window of 0.55 eV.", "At 633 nm, depending on the polarisation, it reflects 31% across c and 21% along c, a contrast of 10 points.", "Between 0.5 and 5 eV, a small sphere of it in water absorbs with its most prominent peak at 0.68 eV, where its cross-section for each volume is 22 μm² per μm³ and ε is −3.4 + 2.2i for the polarisation that absorbs most. By 5 eV that cross-section has risen further, to 39. The sphere's plasmon needs ε₁ near −3.5 and a small ε₂.", "From 0.3 eV, the lowest energy that is looked at, to 0.71 eV the crystal is hyperbolic: ε₁ is negative for one polarisation and positive for another, and in both larger in size than ε₂. The loss matters least at 0.45 eV, where ε is −22 + 7.4i across c and 11 + 0.22i along c. Its upper end is set by the negative ε₁, and just beyond it ε is −1.8 + 1.9i across c.", "The remaining notes are on the crystal's structure and ground state.", "The magnetic order is undecided, since the lowest states are too close to rank with confidence. DFT often gives a metal weak moments that the real one lacks, so this one's may not be real."]}, "run_times": {"this_property": ["r²SCAN+rVV10 single point with independent-particle optics (3 atoms, 4,000 k-points, 42 bands, k·p interpolation between the k-points, spin-polarised): 32 s on 16 vCPUs (AMD EPYC)."]}}